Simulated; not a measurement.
{"formula": "SrAl2O4", "space_group": "P6_3", "property": "point defect", "of": {"defect": "La on Sr's site", "site": ["Sr", "2a", 0, 0, 0]}, "method": {"name": "r²SCAN supercell at one k-point, searched from several starting structures in PBEsol, corrected for its size, and set against HSE06's band edges", "program": "VASP 6.6.1, with our DFT code for the band edges and the permittivity, and pydefect 0.10.1 for the correction"}, "notes": ["The remaining notes are on the crystal's structure and ground state.", "A real form can lie above another if it is made at high pressure or temperature. DFT can also misrank two forms, as r²SCAN puts rutile above anatase, and hcp Co above bcc.", "The gap in r²SCAN is typically 20 to 30% too narrow, by our tests."], "caution": "Some of these results are doubtful; see the notes after them.", "values": {"host_band_gap_eV": 5.83, "stable_charges": [1, 0], "further_charges_may_be_stable": true, "transition_levels": [{"charges": "+1/0", "above_valence_band_eV": null, "below_conduction_band_eV": null}], "formation_energy_with_fermi_level_at_valence_band_top_eV": {"+1": -3.9, "0": null}, "formation_energy_with_fermi_level_in_mid_gap_eV": -0.98, "growth_for_these_energies": {"favours_the_defect": "most", "chemical_potentials_from_elements_at_0_K_eV": {"La": -1.4, "Sr": -0.8}, "in_equilibrium_with": ["solid Sr₃Al₄O₉ (structure by analogy)", "solid Sr₂Al₆O₁₁ from the Materials Project", "solid LaAl₃ from the Materials Project", "solid SrLaAl₃O₇ from the Materials Project"]}, "unpaired_electrons": {"+1": 0, "0": 1}}, "structure": {"cell": {"a": 8.905, "c": 8.401}, "sites": [["Sr", "2a", 0, 0, 0], ["Sr", "2b", "1/3", "2/3", 0.0163], ["Sr", "2b", "1/3", "2/3", 0.478], ["Al", "6c", 0.016, 0.3391, 0.3122], ["Al", "6c", 0.0201, 0.3364, 0.7045], ["O", "6c", 0.0935, 0.5514, 0.2397], ["O", "6c", 0.0948, 0.3677, 0.5079], ["O", "6c", 0.1113, 0.231, 0.2202], ["O", "6c", 0.2081, 0.418, 0.8214]], "relaxed_in": "r²SCAN", "starting_structure": "a calculated one from the Materials Project"}, "ground_state": {"method": "r²SCAN", "program": "our DFT code", "energy_above_hull_meV_per_atom": 7, "magnetic_order": "none"}, "notes_on_the_results": {"notes": ["Charges from +1 to −1 were calculated, in a supercell of 126 atoms whose images lie 12.2 Å apart. There, at one mean-value k-point, away from Γ, VASP relaxed 13 defect structures with PBEsol, and then, with r²SCAN, the best at each charge that the defect held. A relaxation stops, often at its first step in the second functional, once it is predicted to gain under 4 meV more in the first or 8 meV in the second, and that gain is counted. One that runs out of steps may have up to 50 meV left. The size correction (after Kumagai and Oba) uses a static permittivity of 10.0 to 10.1 by axis. Of three sites it is on the one that is lowest at a charge of +1, by 0.03 and 0.10 eV in PBEsol. Its other charges were started only there, and on another site its levels may differ.", "Aligned by the mean electrostatic potential, HSE06's valence-band top lies 0.81 eV below r²SCAN's, and its conduction-band bottom 0.21 eV above r²SCAN's, whose gap is 4.80 eV with the supercell's settings. Unless it is said below, a deep level stays put while those edges move, so its depth changes by that edge's shift.", "It isn't known whether the defect can turn negative.", "At a charge of +1, it has 9 O at 2.50 to 2.86 Å, where Sr had 9 O at 2.57 to 2.95 Å. At a charge of 0 the defect has the localised electron. 100% of its orbital is on one La. The La's 9 bonds to O, of 2.50 to 2.86 Å, lengthen by between 0.04 and 0.17 Å.", "The following capture's numbers are only for information, and aren't settled, since the energy of one of its two charges isn't. At a charge of 0 the defect can capture a hole from the valence-band top, which frees 4.32 eV. The atoms then move, by 2.6 amu^½ Å in mass-weighted distance, and give 1.08 eV to phonons, so the emission peaks at 3.25 eV. Of that relaxation, 0.41 eV is the correction for the cell's size, mostly for the ions' polarisation beyond it. The motion and its forces are only those within the cell. By the forces that set off that motion, the phonons' mean energy is 61 meV, and so the Huang–Rhys factor is 18. That makes the band 0.61 eV wide at half its height in the cold, and 0.66 eV at 300 K. The two states' parabolas cross 2.5 eV up, which is the classical barrier to capture without light. Any error in HSE06's gap passes into these energies.", "Where La has a partly filled d or f shell, its levels are less sure, since r²SCAN misplaces such a shell. At a charge of −1 the extra electrons spread widely from each of the search's usual starting structures that settled in PBEsol, whose conduction band lies too low. So four distorted starting structures were relaxed again at a k-point where that band lies 0.61 eV higher. The lowest structure that kept those electrons localised was relaxed in r²SCAN at the usual k-point, and kept them there too.", "At a charge of 0 the electron settles on La, whose empty 4f levels r²SCAN puts too low, so that charge's energy and levels aren't settled.", "These numbers aren't settled, and are only for information. With the Fermi level at the valence-band top, the formation energy came out at 0.43 eV at a charge of 0. A localised carrier's energy is from an orbital of the distorted cell without it, and moves with its band edge from r²SCAN to HSE06. Counted from the valence-band top, the runs put the level (+1/0) at 4.32 eV.", "With the Fermi level at the valence-band top, the formation energy is 8.09 eV at a charge of −1. By these runs that charge is never stable, and in a larger cell the defect may not keep it.", "O₂ is taken as no richer than at 1000 K and 1 bar, and all else is at 0 K. With the Fermi level less than 3.90 eV above the valence-band top its energy is below zero, so it would form until it had pushed the Fermi level back.", "Only the nearest neighbours are listed, so longer bonds may be left out. HSE06 often makes so wide a gap too narrow, by a few tenths of an eV or, in the widest, by over 2 eV, so levels may lie further from one edge or both than is given, and one just inside the true gap may be missed. The edges' error also passes into the formation energies of charged states, and of those with a shallow or localised carrier.", "The remaining notes are on the crystal's structure and ground state.", "The crystal lies 7 meV per atom above another structure of this formula, a measured one (COD 2002284) in space group P2_1."], "on_the_method": {"known_error": "Twenty donors' levels were 0.15 eV from measured ones on average, but the seven deeper than 0.1 eV were 0.4 off and the worst 1.4; formation energies were 0.5 eV off for Schottky and Frenkel pairs, nearly all in halides, and a like calculation of neutral oxygen vacancies was 0.8 eV off."}}, "run_times": {"this_property": ["Our DFT code, r²SCAN single point (42 atoms, 3×3×3 k-mesh): 24 s on 4 vCPUs (AMD EPYC).", "Our DFT code, HSE06 single point (42 atoms, 3×3×3 k-mesh): 2.6 min on 16 vCPUs (AMD EPYC).", "Our DFT code, r²SCAN single point with band energies (42 atoms, 4×4×4 k-mesh, bands at 4 k-points): 15 s on 16 vCPUs (AMD EPYC).", "Our DFT code, r²SCAN DFPT Γ-point phonons, permittivity and Born charges with their ground state (42 atoms, 3×3×3 k-mesh, further k-points of its own for the field's response): 3.4 min on 16 vCPUs (AMD EPYC).", "pydefect, finite-size charge corrections, 19 runs: 2 to 7 s each on 4 vCPUs (AMD EPYC), summing to 72 s.", "Its runs, timed or not, include those on the perfect crystal, and any on an element, but not those behind its hull of competing phases."]}}